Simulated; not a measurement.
{"formula": "Rb2KMn2F7", "space_group": "I4/mmm", "property": "band gap", "method": {"name": "HSE06, without phonons or spin–orbit coupling", "program": "dft"}, "notes": ["Whether the gap is direct is judged in the zone of the magnetic cell, which is twice as large as the crystal's primitive cell and folds its bands.", "Excitations within a partly filled d shell can absorb light far below this gap.", "The remaining notes are on the crystal's structure and ground state.", "r²SCAN+U can choose the wrong magnetic order, or give one to a crystal that really has none."], "structure": {"cell": {"a": 4.219, "c": 22.184}, "sites": [["Rb", "4e", 0, 0, 0.1846], ["K", "2a", 0, 0, 0], ["Mn", "4e", 0, 0, 0.4052], ["F", "2b", 0, 0, 0.5], ["F", "4e", 0, 0, 0.3102], ["F", "8g", 0, 0.5, 0.0924]], "relaxed_in": "r²SCAN+U (U = 1.7 eV on Mn)", "starting_structure": "a calculated one from the Alexandria database"}, "values": {"band_gap_eV": 5.02, "gap_type": "indirect", "least_direct_gap_eV": 5.06, "sizes_of_the_largest_moments_within_atomic_spheres_μB": {"Mn": 4.25}}, "ground_state": {"method": "r²SCAN+U", "program": "dft", "energy_above_hull_meV_per_atom": 6, "band_gap_eV": 3.99, "magnetic_order": "antiferromagnetic"}, "notes_on_the_results": {"on_the_method": {"known_error": "We have no test on such salts of divalent manganese, and in our tests on ten ionic halides without moments, to which it gave 4 to 6 eV, HSE06 was 1.1 to 2.6 eV narrower than the measured band gap."}}, "run_times": {"this_property": ["HSE06 single point with band energies (24 atoms, 20 k-points, bands at 6 k-points, spin-polarised): 62 s on 16 vCPUs (Intel Xeon)."]}}